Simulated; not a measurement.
{"formula": "C3H10HgI3N", "space_group": "P2_1/c", "property": "Bader charges", "method": {"name": "r²SCAN+rVV10, with Bader's analysis of the density", "program": "our DFT code", "known_error": "In our tests on over 100 crystals, our DFT code's and VASP's mean charges of an element differed by 0.01 e in the median, and by about 0.3 e at most, in perchlorates, where our DFT code's match a calculation with all the electrons."}, "notes": ["Sites are numbered by element in the order of the structure's list, and are given only where an element's atoms differ by 0.05 e or more.", "A Bader charge is not an oxidation state: in a salt it's usually smaller, and in an alloy it also counts how the atoms share the space.", "Our own script averages the atoms' charges, and gives any maximum of the density on a bond between two like atoms of a non-metal or metalloid to those atoms.", "The values leave out spin–orbit coupling.", "The remaining notes are on the crystal's structure and ground state.", "The gap in r²SCAN+rVV10 is typically 20 to 30% too narrow, by our tests.", "With spin–orbit coupling a gap in r²SCAN+rVV10 is usually too narrow, so it needn't be nearer the real one than the gap without."], "caution": "The crystal's structure or ground state is in some doubt; see the notes after the results.", "structure": {"cell": {"a": 8.807, "b": 15.478, "c": 8.609, "beta": 91.05}, "sites": [["N", "4e", 0.2197, 0.0422, 0.2515], ["H", "4e", 0.0584, 0.1039, 0.3915], ["H", "4e", 0.1252, 0.148, 0.1296], ["H", "4e", 0.1406, 0.0021, 0.1989], ["H", "4e", 0.1392, 0.0072, 0.4717], ["H", "4e", 0.2484, 0.1043, 0.4669], ["H", "4e", 0.2901, 0.1021, 0.0447], ["H", "4e", 0.3082, 0.1664, 0.2163], ["H", "4e", 0.3464, 0.5624, 0.8421], ["H", "4e", 0.3975, 0.5285, 0.6519], ["H", "4e", 0.4504, 0.036, 0.3164], ["Hg", "4e", 0.2522, 0.7153, 0.3038], ["C", "4e", 0.1615, 0.0661, 0.407], ["C", "4e", 0.237, 0.1205, 0.1527], ["C", "4e", 0.3645, 0.507, 0.7667], ["I", "4e", 0.0223, 0.6706, 0.7463], ["I", "4e", 0.2056, 0.5401, 0.3292], ["I", "4e", 0.467, 0.7325, 0.0419]], "relaxed_in": "r²SCAN+rVV10", "starting_structure": "a calculated one from the Materials Project"}, "values": {"mean_charges_e": {"N": -1.08, "H": 0.11, "Hg": 0.43, "C": 0.24, "I": -0.4}, "charges_of_unlike_sites_e": {"H1": 0.08, "H2": 0.08, "H3": 0.45, "H4": 0.07, "H5": 0.07, "H6": 0.07, "H7": 0.07, "H8": 0.08, "H9": 0.08, "H10": 0.07}, "mean_basin_volumes_Å3": {"N": 8.7, "H": 6.4, "Hg": 27.3, "C": 9.7, "I": 51.0}}, "ground_state": {"method": "r²SCAN+rVV10", "program": "our DFT code", "energy_above_hull_meV_per_atom": 64, "magnetic_order": "none"}, "notes_on_the_results": {"notes": ["The basins leave out 4% of the cell, where the density is under 0.001 electrons per bohr³.", "The remaining notes are on the crystal's structure and ground state.", "The ground state's band edges weren't searched for again with spin–orbit coupling, so its gap with that may be too wide."]}, "run_times": {"this_property": ["Our DFT code, r²SCAN+rVV10 single point with Bader charges (72 atoms, 36 k-points): 49 s on 16 vCPUs (AMD EPYC)."]}}